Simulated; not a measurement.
{"formula": "RhPdB", "space_group": "Fdd2", "property": "optical response and colour of a metal", "method": {"name": "r²SCAN", "program": "dft", "known_error": "In our tests on 21 metals, its reflectance near 633 nm missed the measured one by 4 percentage points in the median, but by 19 to 28 in copper, TiN and AuAl₂, and in an earlier test by 38 in VN."}, "notes": ["The spectrum is that of independent particles, without local fields or spin–orbit coupling. The free electrons' damping isn't calculated, but taken as 0.1 eV. The transitions between bands are smeared by 0.1 eV, and their lifetimes, which would smooth peaks and dips, are left out.", "A reflectance is a flat surface's at normal incidence, and the colour is that of its mirror reflection in daylight. They and ε are means over polarisations. The film is free-standing and has that mean ε, and the sunlight is AM1.5G. The sphere is far smaller than the wavelength, and a value for a range is a mean over photon energy.", "The lowest plasmon is taken as the first energy at which ε₁ rises through zero with an ε₂ under 2, or under 5 if that zero is sharp. The strongest peak of energy loss can lie far higher. Over 8 eV ε₁ often grazes zero, so the plasmon can be many eV wide, and another zero could have counted. Its energy hasn't been tested against measurement."], "values": {"unscreened_plasma_energy_of_free_electrons_eV": 3.64, "least_unscreened_plasma_energy_over_polarisations_eV": 3.16, "polarisation_of_plasmon_and_onset": "along a", "lowest_plasmon_eV": 22.77, "interband_onset_eV": null, "reflectance_percent": {"450 nm": 48, "550 nm": 49, "633 nm": 52, "650 nm": 53}, "permittivity_at_633_nm": {"ε1": -1.3, "ε2": 17}, "interband_ε2": {"0.5 eV": 77, "0.75 eV": 63, "1 eV": 42, "1.25 eV": 32, "1.5 eV": 24, "2 eV": 16, "3 eV": 12, "5 eV": 9.4}, "plasmonic_quality_−ε1/ε2_at_633_nm": 0.08, "colour_CIELAB": {"L*": 76, "a*": -1, "b*": 2, "C*": 2}, "sunlight_absorbed_by_an_opaque_piece_percent": 41, "daylight_through_a_10_nm_film_percent": 27, "width_of_hyperbolic_range_eV": 0.0, "absorption_of_a_small_sphere_in_water_um2_per_um3": {"400 to 700 nm": 17, "700 to 1350 nm": 5.2}, "mean_interband_ε2_from_800_to_2500_nm": 46}, "structure": {"cell": {"a": 8.679, "b": 10.091, "c": 6.616}, "sites": [["Rh", "16b", 0.0231, 0.131, 0], ["Pd", "16b", 0.0809, 0.1177, 0.5752], ["B", "16b", 0.0551, 0.2307, 0.2733]], "relaxed_in": "r²SCAN", "starting_structure": "a calculated one, made by putting other elements into a structure from the Materials Project or the Crystallography Open Database and relaxing it with the learned potential PET-OMat"}, "ground_state": {"method": "r²SCAN", "program": "dft", "energy_above_hull_meV_per_atom": 0, "magnetic_order": "none"}, "notes_on_the_results": {"notes": ["The free electrons' plasma energy is 3.64 eV (4.1 along a, 3.2 along b and 3.6 along c). The plasmon is given for light polarised along a, where the crystal conducts best. That polarisation's ε₁ first rises through zero at 2.16 eV, but with an ε₂ of 16 that is too damped to count as a plasmon. The lowest zero that is sharp, or has little loss, is the plasmon at 22.77 eV.", "For light polarised along a, the ε₂ of the transitions between bands is already over 1 at 0.3 eV, the lowest energy that is looked at, so no onset is given. A clear window, in which it stays under 1 just above the plasmon, is looked for only where the plasmon lies under 5 eV.", "The absorption of a small sphere of it in water has no strong, clear peak between 0.5 and 5 eV, but rises to 49 μm² per μm³ by 5 eV. The sphere's plasmon needs ε₁ near −3.5 and a small ε₂.", "From 5.01 eV to 6.15 eV, ε₁ is negative for one polarisation and positive for another, and that is the widest of several such stretches. But to count as hyperbolic it has to be larger in size than ε₂ in both, and no such range is 0.05 eV wide. Within that stretch it comes nearest at 5.36 eV, where ε is −0.98 + 8.6i along a, 0.60 + 8.8i along b and 0.05 + 8.2i along c."]}, "run_times": {"this_property": ["r²SCAN single point with independent-particle optics (12 atoms, 8×8×8 k-mesh, 165 bands, k·p interpolation between the k-points): 3.8 min on 4 vCPUs (AMD EPYC)."]}}